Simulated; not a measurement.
{"formula": "SrYO(BO3)", "space_group": "Pnma", "property": "lattice thermal conductivity", "of": {"temperature_K": 600}, "method": {"name": "the phonons' Boltzmann equation with three-phonon, four-phonon and isotope scattering, and wave-like tunnelling between branches, on forces from r²SCAN", "program": "The DFT code, phono3py 4.13 and FourPhonon 1.3, with our own scripts for the force constants", "known_error": "In our test of r²SCAN near 300 K on 7 crystals with such strongly damped phonons, it was typically a factor of 1.4 from the measured value, and mostly too low."}, "notes": ["The crystal is taken as perfectly ordered, and any mixing of its elements on one kind of site, as in a solid solution, would usually lower the conductivity, and greatly if their masses differ widely.", "The conductivity is a mean over directions, for the perfect lattice as it is at 0 K, whether or not that survives to this temperature.", "The force constants were fitted to the forces in 50 randomly displaced supercells, with Born charges found by perturbation theory with r²SCAN.", "The strongest bonds set the cubic forces' share, which says little of a loosely held atom.", "The carriers' medians are weighted by the heat that each mode carries, and that of the free path needn't be the product of the other two. These medians follow whichever modes still carry the heat, so more scattering can raise them.", "Branches are counted from the lowest at each wavevector.", "The phonons' mesh has 165 wavevectors, and a listed mode's share of the heat is that of all its equivalent wavevectors together. The modes nearest Γ also stand for the longer waves that the mesh misses, so their shares, and those of the lowest frequencies, depend on the mesh. The four-phonon rates are sampled at random, so the lifetime and share of a mode that is scattered mostly that way can be far off.", "Tunnelling between branches is in the conductivity, and is left out of the shares of the heat and of the medians.", "Wavevectors q are in the reciprocal axes of the conventional cell.", "The remaining notes are on the crystal's structure and ground state.", "The gap in r²SCAN is typically 20 to 30% too narrow, by our tests."], "caution": "Some of these results are doubtful; see the notes after them.", "values": {"conductivity_W_per_m_K": 2.0, "conductivity_by_axis_W_per_m_K": {"a": 1.7, "b": 2.5, "c": 1.7}, "isotopically_pure_conductivity_W_per_m_K": 2.0, "conductivity_in_100_nm_grains_W_per_m_K": 1.7, "conductivity_by_axis_within_one_100_nm_grain_W_per_m_K": {"a": 1.5, "b": 2.2, "c": 1.4}, "frequency_below_which_heat_is_carried_in_100_nm_grains_cm-1": {"50%": 75, "90%": 285}, "percent_of_heat_by_the_lowest_three_branches_in_100_nm_grains": 50, "lattice_thermal_diffusivity_mm2_per_s": 0.73, "isochoric_heat_capacity_MJ_per_m3_K": 2.68, "heat_carriers": {"median_free_path_nm": 8.2, "median_speed_km_per_s": 2.6, "median_lifetime_ps": 2.6, "percent_of_heat_capacity_that_carries_half_the_heat": 0.76}, "frequency_below_which_heat_is_carried_cm-1": {"50%": 65, "90%": 259}, "percent_of_heat_by_frequency_cm-1": {"0 to 50": 38, "50 to 100": 32, "100 to 150": 13, "150 to 200": 4, "200 to 250": 3, "250 to 300": 3, "300 to 350": 1, "350 to 400": 0, "400 to 450": 2, "over 450": 4}, "percent_of_heat_by_branch": {"1": 27, "2": 19, "3": 10, "4": 7, "5": 3, "6": 3, "7 to 84": 30}, "modes_that_carry_the_most_heat": [{"branch": 1, "at": "q = (0, 1/11, 0)", "equivalent_wavevectors": 2, "frequency_cm-1": 22, "speed_km_per_s": 2.6, "lifetime_ps": 42, "percent_of_heat": 4.6}, {"branch": 1, "at": "q = (0, 0, 1/5)", "equivalent_wavevectors": 2, "frequency_cm-1": 18, "speed_km_per_s": 2.5, "lifetime_ps": 47, "percent_of_heat": 3.8}, {"branch": 4, "at": "q = (1/3, 0, 0)", "equivalent_wavevectors": 2, "frequency_cm-1": 67, "speed_km_per_s": 6.3, "lifetime_ps": 4.5, "percent_of_heat": 3.8}, {"branch": 3, "at": "q = (0, 1/11, 0)", "equivalent_wavevectors": 2, "frequency_cm-1": 48, "speed_km_per_s": 5.6, "lifetime_ps": 6.7, "percent_of_heat": 3.4}, {"branch": 2, "at": "q = (0, 1/11, 0)", "equivalent_wavevectors": 2, "frequency_cm-1": 24, "speed_km_per_s": 3.1, "lifetime_ps": 19, "percent_of_heat": 2.8}, {"branch": 2, "at": "q = (0, 0, 1/5)", "equivalent_wavevectors": 2, "frequency_cm-1": 30, "speed_km_per_s": 4.2, "lifetime_ps": 13, "percent_of_heat": 2.7}, {"branch": 2, "at": "q = (0, 1/11, 1/5)", "equivalent_wavevectors": 4, "frequency_cm-1": 38, "speed_km_per_s": 3.6, "lifetime_ps": 7.7, "percent_of_heat": 2.7}, {"branch": 1, "at": "q = (1/3, 1/11, 1/5)", "equivalent_wavevectors": 8, "frequency_cm-1": 45, "speed_km_per_s": 2.9, "lifetime_ps": 5.2, "percent_of_heat": 2.4}], "heat_capacity_weighted_anharmonic_linewidth_percent_of_frequency": 4.8, "that_linewidth_without_four_phonon_scattering_percent": 2.8, "cubic_forces_at_classical_thermal_displacements_percent_of_harmonic": 19, "four_phonon_percent_of_heat_carrying_phonons_scattering": 22, "tunnelling_percent_of_conductivity": 25}, "structure": {"cell": {"a": 10.925, "b": 3.643, "c": 9.628}, "sites": [["Sr", "4c", 0.0843, 0.25, 0.1561], ["Y", "4c", 0.1097, 0.25, 0.5828], ["B", "4c", 0.2059, 0.25, 0.8645], ["O", "4c", 0.0019, 0.25, 0.3855], ["O", "4c", 0.0786, 0.25, 0.8605], ["O", "4c", 0.2655, 0.25, 0.9907], ["O", "4c", 0.2701, 0.25, 0.7406]], "relaxed_in": "r²SCAN", "starting_structure": "a guess, made by putting other elements into another crystal's structure, and relaxing or resizing it with learned potentials"}, "ground_state": {"method": "r²SCAN", "program": "dft", "energy_above_hull_meV_per_atom": 0, "magnetic_order": "none"}, "notes_on_the_results": {"notes": ["The conductivity would be 26% higher without four-phonon scattering, and unchanged in the relaxation-time approximation.", "Our own correction for the longest sound waves, which phono3py's mesh samples poorly, gives 13% of the conductivity.", "The grains' walls are taken to scatter every phonon. The conductivity in grains includes 0.48 W/(m K) of tunnelling, which was calculated again with the walls' scattering added to the modes' widths. The values by axis within one grain include tunnelling.", "Tunnelling isn't calculated again for the mean values without four-phonon scattering and with one isotope of each element, but is held at 0.48 W/(m K).", "By the fitted force constants, the lowest optical mode at Γ is 63 cm⁻¹, moving the atoms mostly along b, with 53% of its kinetic energy on Y, 26% on Sr and 21% on O; and the lowest mode of the waves that double the cell, at q = (1/2, 0, 0), is 40 cm⁻¹, moving the atoms mostly along b, with 40% of its kinetic energy on Y, 33% on Sr and 24% on O. A mode can be low because its atoms are heavy, so these shares needn't show which atom is held most loosely.", "At 600 K its phonons are strongly damped. Heat then also shifts their frequencies, which is left out, and can change the value by a third or more.", "A separate calculation of its harmonic spectrum, by frozen waves, found no imaginary mode at its own wavevectors."]}, "run_times": {"this_property": ["Drawing of randomly displaced supercells: 3 s on 4 vCPUs (AMD EPYC).", "r²SCAN single point, 54 runs: from 8 s (140 atoms, 1 k-point) to 43 s (140 atoms, 2×2×2 k-mesh) on 16 vCPUs, summing to 16 min.", "r²SCAN DFPT permittivity and Born charges with their ground state (28 atoms, 32 k-points, further k-points of its own for the field's response): 22 s on 16 vCPUs (AMD EPYC).", "phono3py and FourPhonon, phonon Boltzmann transport with three-phonon scattering and randomly sampled four-phonon processes, after a fit of force constants to given forces (28 atoms, 165 three-phonon q-points): 5.0 min on 16 vCPUs (AMD EPYC).", "Together these used 5.8 vCPU-hours."]}}